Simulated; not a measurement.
{"formula": "LiTaO2", "space_group": "P6_3/mmc", "property": "point defect", "of": {"defect": "C on O's site"}, "method": {"name": "HSE06 supercell at one k-point, with the atoms held where r²SCAN left them after a search in PBEsol, and corrected for its size", "program": "VASP 6.6.1, with our DFT code for the band gap and the permittivities, and pydefect 0.10.1 for the correction", "known_error": "Only two deep acceptors' levels were checked, which were 0.06 and 0.13 eV deeper than measured."}, "notes": ["Charges from 0 to −2 were calculated, in a supercell of 96 atoms whose images lie 10.0 Å apart. There, at one mean-value k-point, away from Γ, VASP relaxed eight defect structures with PBEsol, and then, with r²SCAN, the best at each charge that the defect held. A relaxation stops, often at its first step in the second functional, once it is predicted to gain under 4 meV more in the first or 8 meV in the second, and that gain is counted. One that runs out of steps may have up to 50 meV left. The size correction (after Kumagai and Oba) uses a static permittivity of 8.7 to 16.7 by axis.", "Only the nearest neighbours are listed, so longer bonds may be left out.", "In such a compound of Ta, HSE06's gap may be too wide as well as too narrow, and the levels' depths err with it.", "The remaining notes are on the crystal's structure and ground state.", "The gap in r²SCAN is typically 20 to 30% too narrow, by our tests.", "With spin–orbit coupling a gap in r²SCAN is usually too narrow, so it needn't be nearer the real one than the gap without."], "caution": "Some of these results are doubtful; see the notes after them.", "values": {"host_band_gap_eV": 2.69, "stable_charges": null, "transition_levels": [{"charges": "0/-2", "above_valence_band_eV": null, "below_conduction_band_eV": null}]}, "structure": {"cell": {"a": 2.891, "c": 10.48}, "sites": [["Li", "2a", 0, 0, 0], ["Ta", "2c", "1/3", "2/3", 0.25], ["O", "4f", "1/3", "2/3", 0.6227]], "relaxed_in": "r²SCAN", "starting_structure": "a calculated one from the Alexandria database"}, "ground_state": {"method": "r²SCAN", "program": "our DFT code", "energy_above_hull_meV_per_atom": 0, "magnetic_order": "none"}, "notes_on_the_results": {"notes": ["VASP then ran HSE06 on two of the defect's structures and on the perfect cell, with the atoms held. Those are the states that were stable in r²SCAN or might become so, and the hybrid hasn't tested any other charge. The valence-band top is the perfect cell's highest level, moved by r²SCAN's step from its k-point to the true top, and the gap of 2.7 eV is HSE06's by our DFT code. These values leave out spin–orbit coupling, which narrows the ground state's gap by 0.22 eV.", "As the Fermi level rises through the gap, the defect's charge seems to go from 0 to −2. (0/−2) isn't settled: at a charge of −1, the search for a trapped hole found only one that has at most a quarter of its orbital on any one atom, and whose depth this method can't give. Whatever that state's energy, the charges 0 and −2 cross 0.66 eV above the valence-band top and 2.04 eV below the conduction-band bottom. The charge of 0 may not be stable at all, since the state at a charge of −1 may lie lower. No positive state was found to be stable in the gap.", "Counting from the valence-band top, the study from r²SCAN's energies, in the same gap, has (0/−2) unsettled at 0.36 eV. Not all of that study's levels are settled.", "At a charge of −2, it has 3 Li at 2.05 Å and 3 Ta at 2.07 Å, where O had 3 Li at 2.11 Å and 3 Ta at 2.14 Å. At a charge of 0, it has 3 Ta at 2.06 Å and 3 Li at 2.12 Å, where O had 3 Li at 2.11 Å and 3 Ta at 2.14 Å.", "At a charge of 0 a carrier has a wide orbital, which in so small a cell gains up to 0.14 eV too much by exchange with itself, so it may be bound that much less.", "No run was made at a positive charge, since the search stops where PBEsol shows no level of the defect's own for more holes, so such a state isn't ruled out."]}, "run_times": {"this_property": ["Our DFT code, r²SCAN single point (8 atoms, 192 k-points): 3 s on 4 vCPUs (Intel Xeon 6975P-C).", "Our DFT code, HSE06 single point with band energies (8 atoms, 192 k-points, bands at 3 k-points): 24 s on 16 vCPUs (AMD EPYC).", "Our DFT code, r²SCAN single point with band energies (8 atoms, 300 k-points, bands at 4 k-points): 6 s on 4 vCPUs (AMD EPYC).", "Our DFT code, r²SCAN DFPT Γ-point phonons, permittivity and Born charges with their ground state (8 atoms, 243 k-points, further k-points of its own for the field's response): 12 s on 16 vCPUs (AMD EPYC).", "pydefect, finite-size charge corrections, 33 runs: 2 to 5 s each on 4 vCPUs, summing to 94 s.", "Its runs, timed or not, include those on the perfect crystal, and the semilocal search for the defect's structures."]}}